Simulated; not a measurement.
{"formula": "CsOs2O6", "space_group": "Fd-3m", "property": "the elastic constants, and the bulk, shear and Young's moduli, in HSE06+D3", "method": {"name": "small strains in HSE06, starting from the crystal as relaxed in HSE06+D3", "program": "dft", "run_in": "HSE06+D3", "in_general": "The crystal is relaxed in HSE06, with D3 dispersion if its ground state is in HSE06+D3 or has layers, chains or molecules, and strained slightly along each independent direction, in its magnetic order. Each cell's atoms are relaxed on a coarse k-mesh, and r²SCAN's change of stress on a fine one corrects for that, except in magnetic, correlated or nearly gapless insulators. The moduli are Hill's means at 0 K. The DFT code relaxes the crystal and each strained cell's atoms, and gives the stresses. Our own scripts combine them and fit the constants.", "caveats": ["Those differ slightly, which adds to the error of any difference between the runs, and can by itself fail a check."]}, "caution": "Some of these results are doubtful; see the notes after them.", "values": {"bulk_modulus_in_HSE06+D3_in_GPa": null, "shear_modulus_in_HSE06+D3_in_GPa": null, "Young's_modulus_in_HSE06+D3_in_GPa": null}, "structure": {"origin_choice": 2, "cell": {"a": 10.088}, "sites": [["Cs", "8a", 0.125, 0.125, 0.125], ["Os", "16d", 0.5, 0.5, 0.5], ["O", "48f", 0.435, 0.125, 0.125]], "relaxed_in": "HSE06+D3", "starting_structure": "a calculated one from the Materials Project"}, "notes_on_the_results": {"notes": ["There are no reliable elastic constants in HSE06+D3. A strained cell lies 9.7 meV per atom lower than it would if its stress were linear in the strain, so the stresses give no reliable elastic constants. That can happen where a strain lets an open shell's orbitals or spins settle into another state, or where the crystal is near an instability.", "A linear fit to the stresses all the same gives, in GPa, C₁₁ = 249, C₁₂ = 96.4, C₄₄ = 86.7 (atoms relaxed under strains of about 2%, averaged over magnetic domains). Hill's mean of those gives a bulk modulus of 147 GPa and a shear modulus of 82.3 GPa. These numbers may be far off, and don't count as results."], "on_the_method": {"caveats": ["Its ground state is ferrimagnetic by opposed spins, unequal in size or number, on sites that are all alike in the starting structure."]}}, "run_times": {"this_calculation": ["r²SCAN+rVV10 relaxation in a fixed cell for the elastic constants, 10 runs (36 atoms, 384 k-points, spin-polarised): from 12 min (7 steps) to 53 min (12 steps) on 16 vCPUs, summing to 5.3 h.", "HSE06+D3 relaxation in a fixed cell for the elastic constants (36 atoms, 8 k-points, spin-polarised, 7 steps): 21 min on 16 vCPUs (AMD EPYC).", "HSE06+D3 relaxation in a fixed cell for the elastic constants, 4 runs (36 atoms, 8 k-points, spin-polarised): from 2.6 min (8 steps) to 5.7 min (10 steps) on 16 vCPUs (AMD EPYC), summing to 16 min.", "r²SCAN+rVV10 single point for the elastic constants, 8 runs (36 atoms, 8 k-points, spin-polarised): 17 to 22 s each on 4 vCPUs (AMD EPYC), summing to 2.6 min.", "r²SCAN+rVV10 single point for the elastic constants, 10 runs (36 atoms, spin-polarised): from 11 s (8 k-points) to 48 s (18 k-points) on 16 vCPUs, summing to 3.5 min.", "r²SCAN+rVV10 single point for the elastic constants, 10 runs (36 atoms, 384 k-points, spin-polarised): 4.5 to 42 min each on 16 vCPUs, summing to 1.9 h.", "HSE06+D3 single point for the elastic constants, 4 runs (36 atoms, 18 k-points, spin-polarised): 1.7 to 3.7 min each on 32 vCPUs, summing to 9.2 min.", "Together these used 131 vCPU-hours."]}}